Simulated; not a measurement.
{"formula": "ZrGeTe4", "space_group": "Cmc2_1", "property": "point defect", "of": {"defect": "interstitial H"}, "method": {"name": "r²SCAN+rVV10 supercell at one k-point, searched from several starting structures in PBEsol, corrected for its size, and set against HSE06's band edges", "program": "VASP 6.6.1, with our DFT code for the band edges and the permittivity, and pydefect 0.10.1 for the correction"}, "notes": ["Charges from +3 to −1 were calculated, in a supercell of 48 atoms whose images lie 10.1 Å apart. There, at one mean-value k-point, away from Γ, VASP relaxed 18 defect structures with PBEsol, and then, with r²SCAN+rVV10, the best at each charge that the defect held. A relaxation stops, often at its first step in the second functional, once it is predicted to gain under 4 meV more in the first or 8 meV in the second, and that gain is counted. One that runs out of steps may have up to 50 meV left. The size correction (after Kumagai and Oba) uses a static permittivity of 11 to 21 by axis.", "H₂ is taken as no richer than at 1000 K and 1 bar, and all else is at 0 K.", "Only its likeliest places were calculated, so a lower one may have been missed. Only the nearest neighbours are listed, so longer bonds may be left out."], "caution": "The crystal's structure or ground state is in some doubt; see the notes after the results.", "structure": {"cell": {"a": 4.007, "b": 16.194, "c": 11.078}, "sites": [["Zr", "4a", 0, 0.1529, 0], ["Ge", "4a", 0, 0.2716, 0.1911], ["Te", "4a", 0, 0.1208, 0.7264], ["Te", "4a", 0, 0.2217, 0.4233], ["Te", "4a", 0, 0.3994, 0.6859], ["Te", "4a", 0, 0.4815, 0.4698]], "relaxed_in": "r²SCAN+rVV10", "starting_structure": "a measured one from the Crystallography Open Database"}, "values": {"host_band_gap_eV": 0.75, "stable_charges": [1, -1], "transition_levels": [{"charges": "+1/-1", "above_valence_band_eV": 0.22, "below_conduction_band_eV": 0.53}], "formation_energy_with_fermi_level_at_valence_band_top_eV": {"+1": 1.42, "-1": 1.85}, "formation_energy_with_fermi_level_in_mid_gap_eV": 1.48, "growth_for_these_energies": {"favours_the_defect": "most", "chemical_potentials_from_elements_at_0_K_eV": {"H": -0.71}, "in_equilibrium_with": ["H₂ gas at 1000 K and 1 bar"]}}, "ground_state": {"method": "r²SCAN+rVV10", "program": "our DFT code", "energy_above_hull_meV_per_atom": 0, "magnetic_order": "none"}, "notes_on_the_results": {"notes": ["Aligned by the mean electrostatic potential, HSE06's valence-band top lies 0.15 eV below r²SCAN+rVV10's, and its conduction-band bottom 0.15 eV above r²SCAN+rVV10's, whose gap is 0.45 eV with the supercell's settings. These values leave out spin–orbit coupling, which narrows the ground state's gap by 0.09 eV. Unless it is said below, a deep level stays put while those edges move, so its depth changes by that edge's shift.", "The level (+1/−1) takes more than one electron at once (negative U), and there the charge 0 lies 0.20 eV higher by a hydrogen-like estimate.", "At a charge of +1, it has 1 Te at 1.76 Å. At a charge of −1, it has 1 Te at 1.73 Å.", "H is bonded at −1 as it is at +1, so it isn't a hydride there, and the two electrons are on the host.", "The remaining notes are on the crystal's structure and ground state.", "In r²SCAN+rVV10, a gap as narrow as this crystal's is often half the real one, or less."], "on_the_method": {"known_error": "This sort of defect wasn't checked systematically, but donors' levels deeper than 0.1 eV were 0.4 eV from measured ones on average, and anion vacancies' 0.6 eV; formation energies were 0.5 eV off for Schottky and Frenkel pairs, nearly all in halides, and a like calculation of neutral oxygen vacancies was 0.8 eV off."}}, "run_times": {"this_property": ["Our DFT code, r²SCAN single point, 2 runs (12 atoms): 9 s (24 k-points) and 18 s (120 k-points) on 4 vCPUs (AMD EPYC).", "Our DFT code, r²SCAN single point with band energies (12 atoms, 81 k-points, bands at 100 k-points): 24 s on 16 vCPUs (AMD EPYC).", "Our DFT code, r²SCAN single point with band energies (12 atoms, 81 k-points, bands at 18 k-points): 30 s on 4 vCPUs (AMD EPYC).", "Our DFT code, HSE06 single point with band energies (12 atoms, 81 k-points, bands at 4 k-points): 2.9 min on 32 vCPUs (AMD EPYC).", "Our DFT code, r²SCAN single point with band energies (12 atoms, 81 k-points, bands at 4 k-points): 23 s on 4 vCPUs (AMD EPYC).", "Our DFT code, r²SCAN DFPT Γ-point phonons, permittivity and Born charges with their ground state (12 atoms, 120 k-points, further k-points of its own for the field's response): 3.2 min on 16 vCPUs (AMD EPYC).", "pydefect, finite-size charge corrections, 18 runs: 2 to 3 s each on 4 vCPUs (AMD EPYC), summing to 43 s.", "Its runs, timed or not, include those on the perfect crystal, and any on an element, but not those behind its hull of competing phases."]}}